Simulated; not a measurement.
{"formula": "NpOF", "space_group": "Pmmn", "property": "magnetic ground state among collinear orders", "method": {"name": "r²SCAN", "program": "dft", "known_error": "On compounds of Ce, Yb and the actinides in our tests, it told rightly whether a magnet has a net moment or is an antiferromagnet in 29 of 41, and gave moments to 30 of 43 that have no magnetic order."}, "notes": ["The moments are spins alone, and a site's is that within a sphere whose radius is about 0.4 of its atom's shortest bond.", "The values with spin–orbit coupling rest on a further run, with no atom moved and the spins started along c. All the others leave it out. A small change in an actinide's spin doesn't show that the coupling matters little.", "A partly filled 5f shell has several states in r²SCAN, and a calculation can end in one that is up to 0.1 eV per atom above the lowest, with another gap and another ranking of the magnetic orders. An order of the 5f electrons can distort a crystal far more here than it really does: in our tests it strained a cubic one by 3.5%.", "The moments on neptunium are the spins alone, without the orbital moment, which opposes the spin and is usually as large or larger. The real moments on neptunium, and their order, may be quite different, or they may vanish.", "The fillings of the 5f orbitals in these states weren't compared, so some of the difference between them may not be a coupling of the spins.", "r²SCAN puts the filled 5f levels of neptunium too high and the empty ones too low, so the real gap may be much wider than r²SCAN's, as it was by 1.5 to 2 eV in our tests of three dioxides.", "With spin–orbit coupling a gap in r²SCAN is usually too narrow, so it needn't be nearer the real one than the gap without."], "caution": "Some of these results are doubtful; see the notes after them.", "values": {"magnetic_order": "antiferromagnetic", "kind_of_order_is_decided_in_this_method": true, "net_moment_μB_per_formula_unit": 0.0, "site_moments_μB": {"Np": [3.36, -3.36]}, "with_spin_orbit": {"sizes_of_spin_moments_μB": {"Np": 3.23}}, "without_it_on_the_same_k_points": {"sizes_of_spin_moments_μB": {"Np": 3.36}}, "list_of_orders_from_another_structure_or_filling": [{"order": "spins opposed in half of the Np–Np pairs at 3.77 Å, half at 4.33 Å and all at 5.80 Å", "energy_meV_per_magnetic_atom": -103}, {"order": "spins opposed in half of the Np–Np pairs at 3.77 Å, half at 4.33 Å and none at 5.80 Å", "energy_meV_per_magnetic_atom": -103}, {"order": "the ground state's order (spins opposed in all of the Np–Np pairs at 3.77 Å, all at 4.33 Å and none at 5.80 Å)", "energy_meV_per_magnetic_atom": -4.1}, {"order": "spins opposed in all of the Np–Np pairs at 3.77 Å, none at 4.33 Å and all at 5.80 Å", "energy_meV_per_magnetic_atom": -3.8}, {"order": "parallel spins", "energy_meV_per_magnetic_atom": 0}]}, "structure": {"origin_choice": 2, "cell": {"a": 3.981, "b": 4.017, "c": 5.788}, "sites": [["Np", "2a", 0.25, 0.25, 0.2148], ["O", "2b", 0.25, 0.75, 0.9902], ["F", "2b", 0.25, 0.75, 0.4818]], "relaxed_in": "r²SCAN", "starting_structure": "a guess, made by putting other elements into another crystal's structure, and relaxing or resizing it with learned potentials"}, "ground_state": {"method": "r²SCAN", "program": "dft", "energy_above_hull_meV_per_atom": 0}, "notes_on_the_results": {"notes": ["By their coarse meshes of k-points, the list's energies can be several meV off.", "The crystal's relaxation began in space group P4/nmm with 6 atoms in the primitive cell, and didn't keep that symmetry.", "Spins are opposed in all of the Np–Np pairs at 3.77 Å and in none at 3.98 Å. The spins form alternating (001) layers, 2.5 to 3.3 Å apart.", "This is the lowest state found from eight collinear starts. The list's distances and energies, per Np, are from rougher runs with fewer k-points, on the structure to which parallel spins first relaxed. With the two compared states relaxed and with the full k-points, this state lies 21 meV per Np below parallel spins. The order that is lowest in the list ends 15.5 meV per Np above this one. The list leaves out further states, from −1.1 up.", "This order ends lower than in the list, after a relaxation that shifts atoms by up to 0.11 Å.", "Parallel spins gain 115 meV per Np by a distortion that changes the crystal's symmetry, to which an opposed order led, and the comparison allows for that. Much of that gain may come from another filling of the f orbitals, and not from the atoms' moves.", "The list is from before parallel spins gained 115 meV per Np, so its differences hold much of that gain, and aren't couplings of the spins."]}}